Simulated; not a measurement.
{"formula": "BaFe4As12", "space_group": "Im-3", "property": "altermagnetism and spin splitting", "method": {"name": "r²SCAN", "program": "dft", "known_error": "Its classing of a given order agreed with a second analysis for all 137 antiferromagnets in our tests, so it is as sure as the calculated order and structure."}, "notes": ["The remaining notes are on the crystal's structure and ground state.", "r²SCAN puts the magnetic metals Cr, Fe and Co too low in energy beside many of their compounds, so one that has been made can seem unstable, most of all where that element is among its competing phases.", "r²SCAN can give a metal moments that are too large, or that the real one lacks, and can choose the wrong order."], "caution": "Some of these results are doubtful; see the notes after them.", "values": {"is_altermagnet": false, "largest_spin_moment_within_a_sphere_μB": 1.36}, "structure": {"cell": {"a": 8.396}, "sites": [["Ba", "2a", 0, 0, 0], ["Fe", "8c", 0.25, 0.25, 0.25], ["As", "24g", 0, 0.1536, 0.3482]], "relaxed_in": "r²SCAN", "starting_structure": "a calculated one from the Alexandria database"}, "ground_state": {"method": "r²SCAN", "program": "dft", "energy_above_hull_meV_per_atom": 27, "magnetic_order": "antiferromagnetic", "kind_of_order_is_decided_in_this_method": false}, "notes_on_the_results": {"notes": ["In the calculated order, spins are parallel out to 4.20 Å, and opposed in half of the Fe–Fe pairs at 5.94 Å and in half at 7.27 Å. The real crystal's pattern can be another.", "It isn't an altermagnet, since a translation takes one spin's atoms to the other's, which makes the two spins' bands the same at every k-point. It isn't ranked against other sorts of order, since a lower state was reached in which they weren't tried.", "The remaining notes are on the crystal's structure and ground state.", "The magnetic order is undecided, since a last start reached a state below the one that is given, and no other orders were tried there.", "Relaxed from the opposed order's symmetrised structure and larger moments, the crystal reaches a state with parallel spins that lies 7.2 meV per magnetic atom below the state that is given. So it would distort, and the values are the undistorted crystal's.", "In its magnetic order, a distortion strains the crystal by up to 0.6% and shifts atoms by up to 0.05 Å, which is averaged out in the structure that is given.", "The ground state's bands, in r²SCAN, touch or overlap only slightly, and that functional can close a real gap."]}}